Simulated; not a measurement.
{"formula": "BiCrO4", "space_group": "P2/c", "property": "band gap", "method": {"name": "HSE06, without phonons or spin–orbit coupling", "program": "dft", "known_error": "In our tests on 44 magnetic insulators of 3d metals, HSE06 missed the measured gap, mostly an edge of absorption, by 0.7 eV on average, and was usually too wide."}, "notes": ["Those differ slightly, which adds to the error of any difference between the runs, and can by itself fail a check.", "The least direct gap is taken within one spin.", "Spin–orbit coupling, which is left out, may narrow or close this gap.", "In our tests on 266 insulators with bismuth, it took 0.45 eV off the gap in the median, and up to 1.7.", "HSE06 can hold up moments and open a false gap in a compound that is really a metal, as many with one d electron or a mixed valence are.", "HSE06 with spin–orbit coupling isn't set up here for magnets.", "Coordinates of k are in the reciprocal axes of the conventional cell.", "The remaining notes are on the crystal's structure and ground state.", "r²SCAN+U+rVV10 can choose the wrong magnetic order, or give one to a crystal that really has none."], "caution": "The crystal's structure or ground state is in some doubt; see the notes after the results.", "structure": {"cell": {"a": 5.94, "b": 10.721, "c": 5.922, "beta": 113.45}, "sites": [["Bi", "2e", 0, 0.1063, 0.25], ["Bi", "2f", 0.5, 0.3463, 0.25], ["Cr", "2e", 0, 0.6232, 0.25], ["Cr", "2f", 0.5, 0.8755, 0.25], ["O", "4g", 0.086, 0.2896, 0.0039], ["O", "4g", 0.2251, 0.0381, 0.6587], ["O", "4g", 0.2408, 0.4607, 0.7899], ["O", "4g", 0.4191, 0.2096, 0.4736]], "relaxed_in": "r²SCAN+U+rVV10 (U = 1 eV on Cr)", "starting_structure": "a calculated one from the Alexandria database"}, "values": {"band_gap_eV": 0.79, "gap_type": "indirect", "valence_top_at": "Γ", "conduction_bottom_at": "zone-boundary point k = (0.5, 0.5, 0)", "least_direct_gap_eV": 1.45, "least_direct_gap_at": "Γ", "band_gap_with_spin_orbit_eV": null, "sizes_of_the_largest_moments_within_atomic_spheres_μB": {"Cr": 1.53}}, "ground_state": {"method": "r²SCAN+U+rVV10", "program": "dft", "energy_above_hull_meV_per_atom": 59, "band_gap_eV": 0.0, "band_gap_with_spin_orbit_eV": 0.0, "magnetic_order": "ferromagnetic", "kind_of_order_is_decided_in_this_method": false}, "notes_on_the_results": {"notes": ["Both edges belong to the majority spin.", "The structure was relaxed as a metal's, since r²SCAN+U+rVV10 leaves it no gap.", "The remaining notes are on the crystal's structure and ground state.", "Another structure of this formula, one built by analogy with a form of BiVO₄, in space group I4_1/a, lies 7 meV per atom below the crystal.", "The magnetic order is undecided, since the lowest states are too close to rank with confidence.", "The gap depends on the order: in r²SCAN+U+rVV10 and on the same k-points, another state, with opposed spins and no net moment, has a gap of 0.51 eV.", "The crystal comes out as a metal with its U, which suits insulators: a U favours moments, and an order of charges or orbitals that would open a gap can be missed."]}, "run_times": {"this_property": ["HSE06 single point with band energies, 2 runs (24 atoms, 48 k-points, spin-polarised): 2.1 min (bands at 4 k-points) and 2.7 min (bands at 5 k-points) on 16 vCPUs (AMD EPYC).", "PBEsol+U single point, 4 runs (24 atoms, 10 k-points, spin-polarised): 13 to 25 s each on 4 vCPUs (AMD EPYC), summing to 72 s.", "PBEsol+U search for the lowest filling of the orbitals (24 atoms, 10 k-points, spin-polarised, light settings): 3.8 min on 4 vCPUs (AMD EPYC).", "HSE06 single point with band energies (24 atoms, 48 k-points, bands at 4 k-points, spin-polarised): 6.8 min on 32 vCPUs (AMD EPYC).", "Together these used 5.2 vCPU-hours."]}}